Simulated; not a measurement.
{"material": "amorphous SiO₂/largely crystalline HfO₂ with an oxide layer of 50% La and 50% Y", "family": "dipole layers between amorphous silica and largely crystalline hafnia", "design": {"dopant": "Y", "codopant": "La", "share": 50}, "added_cations_1e14_per_cm2": {"La": 3.63, "Y": 3.63}, "method": "Learned potentials made this structure. NEP89 quenched the two films, and PET-MAD relaxed them, and then, with every mass set to 25 u, melted the middle of the stack at 5000 K, held it at 3200 K for 4.5 ps, cooled it to 1400 K in 9 ps and then to 100 K, and relaxed it. r²SCAN at 500 eV (PAW, Γ point, dipole correction) then relaxed it for up to 12 steps, towards 0.12 eV/Å. Atoms tagged 0 stayed where the potentials put them, and those tagged 2 moved as one body. The undoped stacks' and crystalline oxides' values were calculated beforehand in the DFT code, with the same PAW files. A threshold shift is the vacuum step of a blank, which is the same stack with a layer of HfO₂, less this stack's.", "check_against_measurements": "This method missed its check: for six elements, differences between mean shifts were 0.32 V off, where 0.25 was allowed and predicting no change gives 0.44. That supports a large change's direction, and not its size. The other quantities are unchecked. Measured with Y alone, in other stacks: −0.14 V for 0.1 nm of its oxide, and −0.22 V for 0.7 nm (Zheng et al., IEEE Transactions on Electron Devices, 2022).", "limits": "There is no silicon channel, gate metal or fixed charge, and the layer was put at the interface by hand. The potentials have no explicit long-range electrostatics. PET-MAD's energies favour large dipoles more than r²SCAN's do, so it probably exaggerates differences between layers. The slab's free faces can set its gap. The melt's height is fixed by an assumed volume for each oxide, which the added thickness mostly repeats.", "note": "This is one small glass. Its step scatters from glass to glass by 0.6 to 1.2 V, depending on the layer, so only the mean of many is a prediction. A state's shares are as the DFT code divides it among the atoms, and another division would give other shares.", "zero_of_the_shifts": "The blank only adds HfO₂ to HfO₂, which should shift nothing, yet its vacuum step lies 0.26 ± 0.05 V from that of the stack with no layer, for an unknown cause. So the zero of these shifts is unsure by about that much, and those from the blank were mostly more negative than the measured ones.", "threshold_shift_of_all_cells_V": {"mean": -0.47, "standard_error": 0.073, "cells": 127, "mean_from_the_stack_with_no_layer": -0.209}, "r2SCAN": {"vacuum_step_hafnia_less_silica_eV": 0.126, "slab_gap_eV": 4.525, "highest_filled_state_shares": {"Si": 0.0, "O": 0.94, "Hf": 0.05, "Y": 0.01, "La": 0.0}, "lowest_empty_state_shares": {"Si": 0.0, "O": 0.37, "Hf": 0.36, "Y": 0.09, "La": 0.18}, "threshold_shift_V": -0.523, "largest_force_left_eV_per_angstrom": 0.641, "dopants": {"La": {"effective_coordination_number": 5.52, "oxygen_bond_angstrom": 2.436, "share_of_its_oxygens_on_Si": 0.38, "share_of_its_oxygens_on_Hf": 0.67}, "Y": {"effective_coordination_number": 6.19, "oxygen_bond_angstrom": 2.307, "share_of_its_oxygens_on_Si": 0.32, "share_of_its_oxygens_on_Hf": 0.68}}, "Si_O_Si_bridges": 42, "oxygens_on_one_Si": 12, "O_O_bonds": 0}, "structure_from_the_learned_potentials": {"cell_angstrom": [10.5, 10.5, 30.0], "elements": "Si O O Si Si Si Si O O Si Si O Si O O O O O O Si O O Si O O O O Si O Si O Si O O O O O O Si O O O Si O Si O Si Si O Si O Si Si O O Si O O O O O O O Si O Si O O O O O O O O O O Hf O O O O O O Hf Hf O Hf Hf Hf Hf O Hf O O Hf Hf Hf O O O O O O Hf Hf O O O O O O O Hf O O Hf O O O O O Hf O Hf O O O O O O O Hf O Hf O Hf Hf O O O Hf O Hf Hf O O O Y La Y O O O O La Y O La La Y O O O O", "tags": "11100111110010101000110110011010100010101011100001110010100110110111010111121121121111111211121121112122112111212211122121112212122112112111221111111111111111111111", "positions_angstrom": [[4.427, 9.333, 13.939], [4.405, 4.795, 10.488], [2.556, 8.609, 11.22], [3.596, 3.694, 6.448], [5.059, 10.08, 8.268], [8.276, 6.324, 12.928], [2.885, 6.699, 13.712], [9.108, 0.054, 12.046], [0.959, 1.643, 10.933], [1.224, 8.393, 12.178], [6.963, 6.134, 8.035], [6.933, 4.547, 8.326], [9.291, 9.5, 10.819], [4.485, 0.013, 5.057], [5.519, 4.167, 12.888], [4.47, 0.942, 7.571], [5.763, 8.468, 14.232], [0.477, 1.61, 7.715], [4.698, 9.013, 7.12], [1.615, 8.083, 6.906], [9.561, 2.231, 13.609], [10.037, 5.739, 9.231], [4.222, 6.594, 6.4], [9.4, 5.835, 11.846], [8.484, 3.808, 10.381], [10.227, 4.294, 7.057], [6.672, 10.283, 8.434], [4.057, 9.19, 11.084], [2.951, 3.787, 12.577], [5.058, 1.201, 6.054], [7.845, 8.769, 10.769], [3.952, 9.093, 5.656], [9.783, 10.304, 9.479], [4.401, 7.62, 5.12], [2.312, 8.982, 5.697], [0.42, 6.954, 6.834], [1.011, 9.628, 13.224], [8.428, 6.353, 7.332], [4.396, 3.463, 9.548], [5.656, 6.439, 7.143], [6.676, 6.65, 16.327], [4.059, 3.789, 7.995], [1.599, 3.026, 10.404], [3.194, 2.599, 10.22], [7.368, 3.329, 9.25], [4.502, 2.638, 5.604], [7.608, 0.792, 7.535], [0.862, 3.185, 7.532], [8.03, 2.126, 8.407], [6.733, 7.593, 10.82], [9.222, 9.85, 15.4], [9.8, 4.9, 10.617], [9.959, 5.845, 7.573], [2.048, 3.235, 6.432], [10.463, 8.413, 11.159], [10.395, 0.1, 7.968], [6.952, 6.478, 11.955], [1.39, 3.783, 8.958], [3.802, 5.15, 5.799], [4.266, 9.973, 9.674], [4.319, 10.036, 12.472], [8.996, 0.065, 7.106], [0.618, 4.123, 11.181], [4.234, 4.722, 12.109], [0.916, 9.347, 7.707], [2.515, 3.061, 13.992], [5.913, 2.798, 9.85], [6.835, 6.962, 9.361], [6.688, 1.162, 6.219], [1.41, 6.988, 13.03], [2.917, 7.122, 7.315], [9.884, 6.388, 17.695], [3.92, 7.58, 21.575], [1.711, 1.153, 20.556], [3.263, 5.826, 14.993], [6.906, 0.419, 24.943], [0.138, 4.573, 18.736], [3.901, 6.244, 12.54], [8.836, 6.195, 23.303], [9.312, 7.816, 21.242], [4.143, 0.126, 20.929], [10.1, 4.155, 22.561], [6.523, 5.581, 19.225], [10.013, 7.894, 19.245], [7.648, 9.453, 14.256], [8.042, 8.129, 18.416], [2.875, 7.092, 18.918], [7.837, 6.152, 17.817], [0.361, 2.564, 21.583], [5.434, 5.995, 23.812], [1.86, 5.56, 18.195], [5.726, 2.562, 22.054], [2.92, 8.039, 17.162], [3.747, 9.586, 23.771], [7.916, 2.401, 18.844], [10.473, 6.079, 22.006], [7.773, 7.773, 22.596], [9.738, 2.6, 19.864], [9.039, 1.359, 17.358], [6.771, 9.77, 16.249], [6.818, 4.996, 24.786], [3.204, 8.252, 14.134], [0.538, 7.696, 23.066], [5.666, 10.038, 23.752], [5.937, 10.037, 20.085], [4.889, 7.98, 18.978], [7.58, 2.862, 22.853], [6.522, 6.126, 22.123], [10.049, 9.882, 20.119], [0.693, 3.192, 17.376], [2.158, 2.658, 22.687], [1.378, 3.963, 20.394], [2.91, 0.73, 22.515], [6.232, 8.066, 23.923], [6.317, 2.735, 17.732], [5.47, 6.785, 20.538], [7.489, 0.367, 19.136], [6.552, 0.451, 22.135], [4.792, 4.282, 22.789], [3.946, 5.418, 19.998], [3.68, 6.727, 24.314], [3.0, 4.266, 21.602], [8.524, 7.8, 13.517], [0.342, 1.017, 12.696], [8.715, 9.452, 23.214], [10.059, 0.987, 22.658], [4.066, 10.166, 15.297], [9.071, 2.582, 24.892], [6.66, 8.426, 20.982], [2.007, 5.821, 22.28], [4.627, 1.473, 23.339], [5.118, 3.938, 18.838], [8.635, 4.178, 17.878], [8.348, 1.111, 23.773], [2.16, 0.413, 17.754], [10.332, 9.48, 22.051], [8.472, 4.238, 23.988], [10.42, 9.284, 17.677], [3.624, 2.753, 18.046], [1.413, 7.818, 19.953], [2.63, 7.854, 23.07], [1.625, 9.785, 22.819], [3.376, 1.137, 19.175], [8.474, 9.897, 17.292], [4.152, 2.776, 20.593], [3.823, 3.035, 14.996], [5.233, 8.105, 11.032], [5.128, 8.348, 16.742], [5.455, 1.501, 15.968], [2.652, 4.259, 16.589], [6.631, 2.996, 20.271], [4.911, 0.095, 18.391], [6.936, 3.101, 15.096], [4.735, 4.931, 17.138], [9.572, 3.41, 15.566], [5.769, 4.977, 15.038], [9.814, 5.829, 20.118], [1.602, 9.498, 15.9], [7.333, 2.575, 12.852], [0.319, 0.883, 18.716], [6.691, 0.637, 13.809], [1.328, 3.865, 14.769], [1.964, 1.563, 13.768], [8.042, 5.17, 14.034]]}, "structure_after_r2SCAN": {"cell_angstrom": [10.5, 10.5, 30.0], "elements": "Si O O Si Si Si Si O O Si Si O Si O O O O O O Si O O Si O O O O Si O Si O Si O O O O O O Si O O O Si O Si O Si Si O Si O Si Si O O Si O O O O O O O Si O Si O O O O O O O O O O Hf O O O O O O Hf Hf O Hf Hf Hf Hf O Hf O O Hf Hf Hf O O O O O O Hf Hf O O O O O O O Hf O O Hf O O O O O Hf O Hf O O O O O O O Hf O Hf O Hf Hf O O O Hf O Hf Hf O O O Y La Y O O O O La Y O La La Y O O O O", "tags": "11100111110010101000110110011010100010101011100001110010100110110111010111121121121111111211121121112122112111212211122121112212122112112111221111111111111111111111", "positions_angstrom": [[4.908, 9.84, 13.739], [4.525, 4.871, 10.447], [2.72, 8.842, 11.304], [3.596, 3.694, 6.448], [5.059, 10.08, 8.268], [8.579, 6.731, 12.904], [3.272, 7.145, 13.615], [9.209, 0.215, 12.097], [1.013, 1.784, 11.124], [1.429, 8.71, 12.302], [6.963, 6.134, 8.035], [6.933, 4.547, 8.326], [9.46, 9.647, 10.867], [4.485, 0.013, 5.057], [5.696, 4.675, 12.9], [4.47, 0.942, 7.571], [6.212, 8.924, 14.055], [0.477, 1.61, 7.715], [4.698, 9.013, 7.12], [1.615, 8.083, 6.906], [9.646, 2.778, 13.438], [10.106, 5.817, 9.205], [4.222, 6.594, 6.4], [9.538, 6.048, 11.769], [8.565, 3.908, 10.341], [10.227, 4.294, 7.057], [6.672, 10.283, 8.434], [4.203, 9.4, 11.067], [3.209, 3.888, 12.57], [5.058, 1.201, 6.054], [8.043, 8.897, 10.666], [3.952, 9.093, 5.656], [9.886, 10.428, 9.512], [4.401, 7.62, 5.12], [2.312, 8.982, 5.697], [0.42, 6.954, 6.834], [1.271, 9.994, 13.27], [8.428, 6.353, 7.332], [4.446, 3.517, 9.557], [5.656, 6.439, 7.143], [7.358, 7.273, 16.173], [4.059, 3.789, 7.995], [1.644, 3.1, 10.438], [3.232, 2.683, 10.24], [7.415, 3.355, 9.252], [4.502, 2.638, 5.604], [7.608, 0.792, 7.535], [0.862, 3.185, 7.532], [8.03, 2.126, 8.407], [6.886, 7.766, 10.785], [9.65, 10.816, 14.976], [9.897, 5.016, 10.602], [9.959, 5.845, 7.573], [2.048, 3.235, 6.432], [10.668, 8.646, 11.279], [10.395, 0.1, 7.968], [7.165, 6.846, 12.074], [1.39, 3.783, 8.958], [3.802, 5.15, 5.799], [4.212, 10.054, 9.605], [4.628, 10.436, 12.25], [8.996, 0.065, 7.106], [0.73, 4.282, 11.178], [4.356, 4.972, 12.074], [0.916, 9.347, 7.707], [2.727, 3.401, 14.055], [5.968, 2.836, 9.885], [6.912, 6.944, 9.404], [6.688, 1.162, 6.219], [1.678, 7.404, 13.28], [2.917, 7.122, 7.315], [10.554, 7.391, 17.554], [4.595, 8.686, 21.444], [2.319, 2.283, 20.406], [3.925, 6.311, 14.809], [7.545, 1.552, 24.782], [0.721, 5.564, 18.586], [3.834, 6.48, 12.267], [9.475, 7.329, 23.142], [9.946, 8.92, 21.073], [4.801, 1.214, 20.846], [10.739, 5.288, 22.401], [7.166, 6.494, 19.143], [10.628, 8.948, 19.066], [8.059, 9.98, 14.024], [8.677, 9.09, 18.189], [3.468, 7.903, 18.612], [8.508, 7.083, 17.725], [0.971, 3.676, 21.399], [6.073, 7.129, 23.652], [2.446, 6.365, 17.957], [6.331, 3.708, 21.924], [3.446, 8.766, 16.832], [4.385, 10.72, 23.61], [8.529, 3.401, 18.544], [11.107, 7.194, 21.815], [8.412, 8.907, 22.436], [10.298, 3.634, 19.688], [9.579, 2.355, 16.983], [7.288, 10.359, 16.061], [7.457, 6.13, 24.626], [3.704, 8.702, 13.889], [1.177, 8.83, 22.906], [6.305, 11.171, 23.592], [6.761, 11.363, 20.028], [5.41, 8.753, 18.61], [8.219, 3.995, 22.692], [7.142, 7.292, 21.936], [10.81, 10.91, 19.938], [1.3, 4.012, 17.381], [2.797, 3.792, 22.527], [1.964, 5.104, 20.272], [3.549, 1.864, 22.354], [6.871, 9.199, 23.762], [6.955, 3.949, 17.442], [6.068, 7.92, 20.329], [8.291, 1.332, 18.798], [7.19, 1.584, 21.974], [5.431, 5.416, 22.628], [4.573, 6.461, 19.879], [4.318, 7.86, 24.154], [3.611, 5.388, 21.472], [8.928, 8.199, 13.452], [0.332, 1.313, 12.927], [9.354, 10.586, 23.053], [10.698, 2.12, 22.497], [4.556, 10.716, 15.062], [9.71, 3.716, 24.731], [7.252, 9.606, 20.755], [2.646, 6.955, 22.119], [5.265, 2.606, 23.178], [5.712, 4.956, 18.69], [9.315, 5.148, 17.638], [8.987, 2.244, 23.612], [2.851, 1.288, 17.696], [10.983, 10.6, 21.896], [9.111, 5.371, 23.827], [10.944, 10.336, 17.411], [4.317, 3.658, 17.891], [2.037, 8.692, 19.664], [3.268, 8.988, 22.91], [2.264, 10.919, 22.658], [3.978, 2.123, 19.113], [9.019, 10.841, 16.988], [4.754, 3.889, 20.471], [4.012, 3.319, 15.053], [5.403, 8.331, 10.975], [5.688, 8.76, 16.418], [5.785, 2.069, 16.063], [3.154, 4.95, 16.465], [7.199, 3.59, 20.046], [5.638, 1.229, 18.394], [7.125, 3.506, 14.906], [5.14, 6.031, 17.091], [9.971, 4.104, 15.329], [6.294, 5.526, 15.019], [10.324, 6.859, 19.946], [2.209, 10.285, 15.705], [7.386, 2.98, 12.723], [0.93, 1.924, 18.449], [6.863, 0.97, 13.538], [1.718, 4.51, 14.678], [1.9, 1.991, 14.072], [8.414, 5.641, 14.08]]}, "run_times": ["melt and quench of 2 cells with the learned potential PET-MAD, 64 runs (164 atoms): 2,555 to 6,030 s each on 4 vCPUs (AMD EPYC, Intel Xeon).", "r²SCAN relaxation, 128 runs (164 atoms): 91 to 1,056 s each on 16 vCPUs (AMD EPYC, Intel Xeon).", "HSE06 single point, 4 runs (164 atoms): 394 to 1,043 s each on 16 vCPUs (AMD EPYC, Intel Xeon)."]}